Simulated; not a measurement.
{"formula": "Ba3SnP3", "space_group": "P2_1/c", "property": "point defect", "of": {"defect": "Ge on P's site", "site": ["P", "4e", 0.3407, 0.0314, 0.0806]}, "method": {"name": "r²SCAN+rVV10 supercell at one k-point, searched from several starting structures in PBEsol, corrected for its size, and set against HSE06's band edges", "program": "VASP 6.6.1, with our DFT code for the band edges and the permittivity, and pydefect 0.10.1 for the correction", "known_error": "Twenty-four acceptors' levels were 0.26 eV from measured ones on average, and mostly too deep; formation energies were 0.5 eV off for Schottky and Frenkel pairs, nearly all in halides, and a like calculation of neutral oxygen vacancies was 0.8 eV off."}, "notes": ["Only the nearest neighbours are listed, so longer bonds may be left out."], "caution": "Some of these results are doubtful; see the notes after them.", "structure": {"cell": {"a": 8.819, "b": 12.697, "c": 8.625, "beta": 114.23}, "sites": [["Ba", "4e", 0.0001, 0.1648, 0.0088], ["Ba", "4e", 0.2321, 0.5696, 0.2016], ["Ba", "4e", 0.4396, 0.2053, 0.821], ["Sn", "4e", 0.3354, 0.5062, 0.8616], ["P", "4e", 0.1664, 0.1322, 0.433], ["P", "4e", 0.2574, 0.6972, 0.8749], ["P", "4e", 0.3407, 0.0314, 0.0806]], "relaxed_in": "r²SCAN+rVV10", "starting_structure": "a calculated one from the Materials Project"}, "values": {"host_band_gap_eV": 1.38, "stable_charges": [0, -1], "further_charges_may_be_stable": true, "transition_levels": [{"charges": "0/-1", "above_valence_band_eV": null, "below_conduction_band_eV": null}], "formation_energy_with_fermi_level_at_valence_band_top_eV": {"0": null, "-1": 1.59}, "formation_energy_with_fermi_level_in_mid_gap_eV": 0.91, "growth_for_these_energies": {"favours_the_defect": "most", "chemical_potentials_from_elements_at_0_K_eV": {"Ge": -0.35, "P": -0.91}, "in_equilibrium_with": ["solid Ba₅P₄ from the Materials Project", "solid BaSn₂ from the Materials Project", "solid Ba₄GeP₄ from the Materials Project"]}}, "ground_state": {"method": "r²SCAN+rVV10", "program": "our DFT code", "energy_above_hull_meV_per_atom": 0, "magnetic_order": "none"}, "notes_on_the_results": {"notes": ["Charges from +1 to −1 were calculated, in a supercell of 56 atoms whose images lie 9.5 Å apart. There, at one mean-value k-point, away from Γ, VASP relaxed twelve defect structures with PBEsol, and then, with r²SCAN+rVV10, the best at each charge that the defect held. A relaxation stops, often at its first step in the second functional, once it is predicted to gain under 4 meV more in the first or 8 meV in the second, and that gain is counted. One that runs out of steps may have up to 50 meV left. The size correction (after Kumagai and Oba) uses a static permittivity of 21 to 28 by axis. Of three sites it is on the one that is lowest at a charge of −1, by 0.25 and 0.36 eV in PBEsol. Its other charges were started only there, and on another site its levels may differ.", "Aligned by the mean electrostatic potential, HSE06's valence-band top lies 0.21 eV below r²SCAN+rVV10's, and its conduction-band bottom 0.17 eV above r²SCAN+rVV10's, whose gap is 1.00 eV with the supercell's settings. These values leave out spin–orbit coupling, which hardly changes the ground state's gap. Unless it is said below, a deep level stays put while those edges move, so its depth changes by that edge's shift.", "The level (0/−1) isn't settled: at a charge of 0, the search for a trapped hole found only one that is spread over many atoms, whose depth this method can't give. It isn't known whether the defect can turn positive.", "At a charge of −1, it has 1 Sn at 2.56 Å, where P had 1 Sn at 2.49 Å.", "These further numbers aren't settled. A state at a charge of 0 isn't counted, since a carrier might trap itself more deeply. If it is counted, then by r²SCAN+rVV10's own states, at +1, 0 and −1, (0/−1) lies 0.51 eV above the valence-band top.", "These numbers aren't settled, and are only for information. With the Fermi level at the valence-band top, the formation energy came out at 1.58 eV or less at a charge of 0. A bound isn't a run's energy, but that of the next charge with a weakly bound carrier added.", "The remaining notes are on the crystal's structure and ground state.", "At its size, the gap in r²SCAN+rVV10 is typically 20 to 40% too narrow, by our tests, and can be under half the real one."]}, "run_times": {"this_property": ["Our DFT code, r²SCAN single point (28 atoms, 12 k-points): 24 s on 4 vCPUs (AMD EPYC).", "Our DFT code, r²SCAN single point (28 atoms, 48 k-points): 22 s on 16 vCPUs (AMD EPYC).", "Our DFT code, r²SCAN single point with band energies, 3 runs (28 atoms, 12 k-points): from 11 s (bands at 10 k-points) to 31 s (bands at 49 k-points) on 16 vCPUs (AMD EPYC), summing to 57 s.", "Our DFT code, HSE06 single point with band energies (28 atoms, 10 k-points, bands at 6 k-points): 6.3 min on 32 vCPUs (AMD EPYC).", "Our DFT code, r²SCAN single point with band energies (28 atoms, 24 k-points, bands at 4 k-points): 14 s on 16 vCPUs (AMD EPYC).", "Our DFT code, r²SCAN DFPT Γ-point phonons, permittivity and Born charges with their ground state (28 atoms, 32 k-points, further k-points of its own for the field's response): 6.4 min on 16 vCPUs (AMD EPYC).", "pydefect, finite-size charge corrections, 11 runs: 2 to 3 s each on 4 vCPUs (AMD EPYC), summing to 27 s.", "Its runs, timed or not, include those on the perfect crystal, and any on an element, but not those behind its hull of competing phases."]}}